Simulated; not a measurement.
{"formula": "CdMnTeO6", "space_group": "P-31c", "property": "refractive index and optical absorption", "method": {"name": "r²SCAN+U by independent particles, moved to HSE06's gap, without excitons, local fields, phonons or spin–orbit coupling", "program": "dft", "known_error": "We have no test on magnets, and in our tests on 54 other crystals with direct gaps over 1.2 eV, it missed the refractive index measured below the gap by 3% on average."}, "notes": ["In a magnet one shift for all transitions is crude, and those within an ion's own shell, which colour many such crystals, are missing. If p, d or f levels of Te form a band edge, spin–orbit coupling mixes them, which can brighten a weak or forbidden transition, though not one that parity forbids.", "The onsets share the error of HSE06's gap. In our tests on 44 magnetic insulators of 3d metals, HSE06 missed the measured gap, mostly an edge of absorption, by 0.7 eV on average, and was usually too wide.", "Coordinates of k are in the reciprocal axes of the conventional cell.", "The remaining notes are on the crystal's structure and ground state.", "In our tests on oxides, the gap in r²SCAN with a U missed measured ones by 0.5 eV on average, and was about as often too wide as too narrow.", "r²SCAN+U can choose the wrong magnetic order, or give one to a crystal that really has none."], "caution": "The crystal's structure or ground state is in some doubt; see the notes after the results.", "structure": {"cell": {"a": 5.054, "c": 9.701}, "sites": [["Cd", "2b", 0, 0, 0], ["Mn", "2c", "1/3", "2/3", 0.25], ["Te", "2d", "2/3", "1/3", 0.25], ["O", "12i", 0.0038, 0.3716, 0.1415]], "relaxed_in": "r²SCAN+U (U = 1.7 eV on Mn)", "starting_structure": "a calculated one from the Alexandria database"}, "values": {"refractive_index_at_long_wavelengths": 2.12, "electronic_permittivity": 4.5, "refractive_index_at_589_nm": 2.2, "refractive_index_at_589_nm_by_polarisation": {"across c": 2.26, "along c": 2.07}, "birefringence_at_long_wavelengths": 0.157, "birefringence_at_589_nm": 0.183, "abbe_number": 19, "onset_of_direct_absorption_at_1_per_μm_eV": 3.88, "onset_above_band_gap_eV": 0.07, "onset_of_direct_absorption_at_10_per_μm_eV": 4.1, "direct_absorption_at_589_nm_per_μm": 0, "efficiency_of_an_ideal_solar_cell_0.5_μm_thick_by_direct_absorption_percent": 0.1}, "ground_state": {"method": "r²SCAN+U", "program": "dft", "energy_above_hull_meV_per_atom": 0, "magnetic_order": "ferromagnetic", "kind_of_order_is_decided_in_this_method": false}, "notes_on_the_results": {"notes": ["Every transition is moved up by 1.24 eV, which makes the least direct gap 3.87 eV, as in HSE06. The band gap in HSE06 is 3.80 eV, and without phonons nothing is absorbed between the two.", "The transition across r²SCAN+U's least direct gap, at a point near k = (0.5, −0.25, 0.47), is weak: its Kane energy 2|p|²/m is 0.19 eV, as a mean over polarisations (0.16 across c and 0.24 along c). The first transition at that point whose mean Kane energy is 1 eV or more lies 0.78 eV higher.", "The polarisations' onsets lie close together: their spread, from where one reaches 1 per μm to where all do, is 0.01 eV.", "Up to 11 eV, the mean ε₂, smoothed by 0.1 eV, has peaks of 3.5 at 4.5 eV, 5.3 at 6.1 eV and 2.5 at 9.8 eV.", "The remaining notes are on the crystal's structure and ground state.", "The magnetic order is undecided, since the lowest states are too close to rank with confidence.", "The gap depends on the order: in r²SCAN+U and on the same k-points, another state, with opposed spins and no net moment, has a gap that is 0.07 eV wider."]}, "run_times": {"this_property": ["HSE06 single point with band energies (18 atoms, 48 k-points, bands at 5 k-points, spin-polarised): 48 s on 16 vCPUs (Intel Xeon).", "r²SCAN+U single point with independent-particle optics (18 atoms, 256 k-points, 149 bands, k·p interpolation between the k-points, spin-polarised): 42 s on 16 vCPUs (Intel Xeon).", "r²SCAN+U single point with independent-particle optics (18 atoms, 256 k-points, 1 k-point for the optics, 38 empty bands, spin-polarised): 38 s on 16 vCPUs (Intel Xeon).", "Together these used 34 vCPU-minutes."]}}